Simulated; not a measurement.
{"formula": "K2Sn2S5", "space_group": "C2/c", "property": "the gap and the moments in a hybrid functional", "method": {"name": "a hybrid functional, starting from the crystal as relaxed in r²SCAN+rVV10", "program": "dft", "settings": {"hybrid": "B3LYP"}, "run_in": "B3LYP", "as_run": ["The DFT code calculated the crystal as relaxed in r²SCAN+rVV10, with no atom moved, in B3LYP, which has 20% exact exchange at every range, with parameters fitted to molecules."], "in_general": "Bands and any moments are made self-consistent in the hybrid from the ground state's magnetic order, with atoms held and without spin–orbit coupling. The less a crystal screens, the more exact exchange it needs. In our tests against 125 nonmagnetic solids' measured gaps, HSE06 was mostly nearer where PBE0 gave under 5 eV, which averaged 0.5 too wide. PBE0 was nearer above. Beyond 6.5 eV both fell short. The DFT code gives the levels and the moments, and our own scripts find the band edges among them."}, "notes": ["The DFT code calculated the crystal as relaxed in r²SCAN+rVV10, with no atom moved, in B3LYP, which has 20% exact exchange at every range, with parameters fitted to molecules."], "values": {"band_gap_by_B3LYP_in_eV": 2.68}, "structure": {"cell": {"a": 11.04, "b": 7.705, "c": 11.628, "beta": 108.19}, "sites": [["K", "8f", 0.2219, 0.1653, 0.3177], ["Sn", "8f", 0.0934, 0.3419, 0.9416], ["S", "4e", 0, 0.8236, 0.25], ["S", "8f", 0.02, 0.3677, 0.1191], ["S", "8f", 0.1965, 0.0476, 0.0396]], "relaxed_in": "r²SCAN+rVV10", "starting_structure": "a calculated one from the Materials Project"}, "notes_on_the_results": {"notes": ["Band gap (B3LYP): 2.68 eV, indirect, from the zone-boundary point k = (1, 0, 0) to Γ. The least direct gap is 2.89 eV, at Γ. r²SCAN+rVV10's own gap is 1.88 eV, and its least direct gap is 2.14 eV. Here k is in the reciprocal axes of the conventional cell."]}, "run_times": {"this_calculation": ["B3LYP single point with band energies (18 atoms, 24 k-points, bands at 3 k-points): 34 s on 16 vCPUs (AMD EPYC)."]}}